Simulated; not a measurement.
{"formula": "Sb2Te2Se", "space_group": "R3m", "property": "band gap", "method": {"name": "HSE06, without phonons or spin–orbit coupling, but for the values that name the coupling", "program": "dft"}, "notes": ["HSE06's band edges were sought on its k-mesh, at points where the ground state's bands lie at or near their edges, and where its own levels pointed to a narrower gap. So a place that symmetry doesn't fix is usually taken from those bands, and is only rough.", "The change that spin–orbit coupling makes to the gap is from HSE06 made self-consistent with it.", "The gap with the coupling is the one to compare with measurement.", "In our tests on 16 gaps under 4 eV, HSE06 with the coupling was 0.2 eV narrower than measured on average, and it can be 1 eV narrower in an ionic crystal.", "Coordinates of k are in the reciprocal axes of the conventional cell.", "The remaining notes are on the crystal's structure and ground state.", "The ground state's two gaps alone don't show whether spin–orbit coupling has inverted the bands."], "caution": "Some of these results are doubtful; see the notes after them.", "values": {"band_gap_eV": 0.64, "gap_type": "indirect", "valence_top_at": "Γ", "conduction_bottom_at": "near k = (0, 0.1, 1.15)", "least_direct_gap_eV": 0.68, "least_direct_gap_at": "Γ", "band_gap_with_spin_orbit_eV": 0.27, "gap_type_with_spin_orbit": "direct, or nearly so", "least_direct_gap_with_spin_orbit_eV": 0.27}, "measured": ["Measured on Sb2Te2Se (alloy, R-3m): band gap 0.38 eV (4.2 K, infrared transmission).", "Measured on Sb2Te2Se (R-3m): band gap 0.34 eV (296 K, optical transmission).", "Measured on Sb2Te2Se (alloy, R-3m): band gap 0.24 eV (300 K, infrared transmission).", "Measured on Sb2Te2Se (alloy, R-3m): band gap 0.42 eV (98 K, FTIR)."], "structure": {"cell": {"a": 4.202, "c": 30.187}, "sites": [["Sb", "3a", 0, 0, 0], ["Sb", "3a", 0, 0, 0.1995], ["Te", "3a", 0, 0, 0.3906], ["Te", "3a", 0, 0, 0.5986], ["Se", "3a", 0, 0, 0.8178]], "relaxed_in": "r²SCAN+rVV10", "starting_structure": "a calculated one from the Alexandria database"}, "ground_state": {"method": "r²SCAN+rVV10", "program": "dft", "energy_above_hull_meV_per_atom": 30, "band_gap_eV": 0.46, "band_gap_with_spin_orbit_eV": 0.16, "magnetic_order": "none"}, "notes_on_the_results": {"notes": ["At their nearest, the two edges' k-points lie 0.29 Å⁻¹ apart.", "In so narrow a gap the coupling may have inverted the bands, which this calculation doesn't check.", "The remaining notes are on the crystal's structure and ground state.", "The crystal lies 30 meV per atom above another structure of this formula, a measured one (COD 9007591) in space group R-3m."], "on_the_method": {"known_error": "In our tests on 27 semiconductors to which it gave under 1 eV, HSE06 missed the measured gap by 0.2 eV on average."}}, "run_times": {"this_property": ["HSE06 single point with band energies (5 atoms, 100 k-points, bands at 8 k-points): 27 s on 16 vCPUs (AMD EPYC).", "HSE06+SOC single point with band energies, 4 runs (5 atoms, 100 k-points): from 2.1 min (bands at 2 k-points) to 4.3 min (bands at 19 k-points) on 16 vCPUs (AMD EPYC), summing to 15 min.", "Together these used 4.1 vCPU-hours."]}}